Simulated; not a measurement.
{"formula": "V6PtSn", "space_group": "Pm-3", "property": "magnetic ordering temperature, exchange couplings and magnons", "method": {"name": "r²SCAN linear response, with a classical Monte Carlo", "program": "The DFT code and UppASD 6.0.2"}, "notes": ["The spins are turned slightly, with all the electrons free to relax, and the energy is mapped on E = −Σ J e·e over pairs of unit vectors, so a positive J favours parallel spins.", "The model leaves out anisotropy, which can hold a collinear order against a small gain.", "The Curie–Weiss temperature is much rougher than an ordering temperature, and can have the wrong sign where couplings compete.", "A coupling's neighbours are the number of such pairs that an atom of its first site has, on average.", "The values leave out spin–orbit coupling."], "caution": "Some of these results are doubtful; see the notes after them.", "structure": {"cell": {"a": 4.888}, "sites": [["V", "6f", 0.2411, 0, 0.5], ["Pt", "1a", 0, 0, 0], ["Sn", "1b", 0.5, 0.5, 0.5]], "relaxed_in": "r²SCAN", "starting_structure": "a calculated one from the Open Quantum Materials Database"}, "values": {"neel_temperature_K": null, "mean_field_temperature_K": null, "curie_weiss_temperature_K": -5.3, "model_keeps_the_order": false, "magnon_bandwidth_meV": null, "mean_spins_with_what_they_induce_μB": {"V": 1.2}, "chief_couplings": [{"pair": "V–V", "distance_Å": 2.36, "neighbours": 1, "spins": "opposed", "J_meV": -29.2}, {"pair": "V–V", "distance_Å": 2.53, "neighbours": 1, "spins": "opposed", "J_meV": -36.7}, {"pair": "V–V", "distance_Å": 2.99, "neighbours": 2, "spins": "opposed", "J_meV": -6.5}, {"pair": "V–V", "distance_Å": 2.99, "neighbours": 2, "spins": "opposed", "J_meV": 4.1}, {"pair": "V–V", "distance_Å": 2.99, "neighbours": 4, "spins": "parallel", "J_meV": -3.2}, {"pair": "V–V", "distance_Å": 4.53, "neighbours": 6, "spins": "67% opposed", "J_meV": -4.7}, {"pair": "V–V", "distance_Å": 4.53, "neighbours": 2, "spins": "parallel", "J_meV": -1.8}, {"pair": "V–V", "distance_Å": 4.62, "neighbours": 6, "spins": "33% opposed", "J_meV": 2.6}, {"pair": "V–V", "distance_Å": 4.62, "neighbours": 2, "spins": "opposed", "J_meV": 1.6}, {"pair": "V–V", "distance_Å": 4.89, "neighbours": 2, "spins": "parallel", "J_meV": 8.7}, {"pair": "V–V", "distance_Å": 4.89, "neighbours": 4, "spins": "parallel", "J_meV": 0.7}, {"pair": "V–V", "distance_Å": 5.43, "neighbours": 4, "spins": "opposed", "J_meV": {"from": -2.8, "to": 8.3}}]}, "ground_state": {"method": "r²SCAN", "program": "dft", "energy_above_hull_meV_per_atom": 65, "magnetic_order": "antiferromagnetic"}, "notes_on_the_results": {"notes": ["The state that began with all its spins parallel has lost its moments, and lies 13 meV per spin above this order in r²SCAN, which is far less than parallel spins do in the model. So its spins don't follow the model, and none of these values can be relied on.", "In this calculation it is a metal.", "All of one atom's couplings add up to: V +84.6 meV. In such a sum each counts as positive where it favours this order. The model fades them out between 12 and 24 Å, and each sum is of the faded ones, though the chief couplings are given whole. Pairs that the crystal's symmetry relates have different couplings in this order, which no Heisenberg model on a rigid lattice would give. One cause may be that the order strains the cell, so that the pairs' lengths differ from those listed by up to 0.04 Å. The couplings are therefore averaged, and then add up to: V +77.8 meV. In the model, parallel spins lie 40 meV per spin above this order, with the structure held.", "Cooled in UppASD, the model ends in a spiral or canted state, 5.6 meV per spin below this order. That gain is 12.6% of the cooled state's energy. In that state the V–V pairs at 4.53 Å that are opposed in this order have a mean cosine of 0.00, and the V–V pairs at 4.53 Å that are parallel in this order have a mean cosine of 0.00. That is for the averaged couplings. With those that were calculated, a small turn lowers this order's energy.", "In a classical Monte Carlo (UppASD) the cooled state orders at 98 K, against 345 K in mean field. Since that state isn't the collinear order that was calculated, neither of its temperatures is given as a value. Couplings from small turns may not hold so far from the calculated order, so they suggest only that turning some spins would lower it.", "The response is on a k-mesh of 686 points, with a smearing of 0.1 eV.", "A metal's distant couplings converge slowly. In our test on 142 metals of up to 16 atoms, by the force theorem, a k-mesh 1.5 times as fine, with the couplings faded out by 36 Å, changed the mean-field temperature by a median 1%. It changed those stiffnesses and magnon speeds that we would give as values by a median 3%, and one in ten by over 14%, and it reversed the order's stability against small turns in 9 of the metals.", "The remaining notes are on the crystal's structure and ground state.", "DFT often gives a metal weak moments that the real one lacks, so this one's may not be real.", "In its magnetic order, a distortion strains the crystal by up to 0.8% and shifts atoms by up to 0.02 Å, which is averaged out in the structure that is given."]}, "run_times": {"this_property": ["r²SCAN single point (8 atoms, 128 k-points, spin-polarised, light settings): 14 s on 4 vCPUs (AMD EPYC).", "r²SCAN single point with exchange couplings (8 atoms, 686 k-points, spin-polarised): 15 min on 16 vCPUs (Intel Xeon).", "UppASD, classical Heisenberg Monte Carlo temperature scan with the model's ground state (6 spins and 8,862 couplings per cell, supercells of some thousands of spins): 14 min on 4 vCPUs (AMD EPYC).", "Together these used 4.9 vCPU-hours."]}}